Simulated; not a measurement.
{"formula": "CdRuO4", "space_group": "P2/c", "property": "relaxed structure and formation energy", "method": {"name": "r²SCAN", "program": "dft", "known_error": "On oxides and halides in our tests, it missed measured formation enthalpies by 0.07 eV per atom and volumes by 1% on average. Its competing phases and elements may have used any of our builds. Put on one zero, their energies agreed within 0.13 meV per atom in nine of ten, but about one magnetic run in fifty ended in another state."}, "notes": ["A learned potential took the relaxation's first steps, and DFT finished it. No distortion of lower symmetry was looked for, except any that an order of spins or orbitals brings, so the crystal may be unstable against one.", "The hull is built from a list of measured and predicted phases of these elements, in the same method. Most of those were relaxed by a learned potential and then loosely by DFT, which in a few left the potential's cell as it was.", "In our tests the cohesive energies of 22 transition metals missed by 0.4 eV per atom on average, and a compound carries its elements' errors in proportion.", "A label such as O1 counts that element's sites, in the structure's order.", "The formation energy is relative to hcp Cd, hcp Ru and O₂ molecules.", "Our list of phases has no other structure of this formula, so none was compared.", "Its gap is called direct or indirect in the zone of the magnetic cell, which is twice as large as the crystal's primitive cell and folds its bands.", "The calculation leaves out spin–orbit coupling, which is strong on Ru, and can change or remove the moments, and with them the order and any gap.", "r²SCAN can choose the wrong magnetic order, or give one to a crystal that really has none."], "caution": "Some of these results are doubtful; see the notes after them.", "structure": {"cell": {"a": 4.997, "b": 5.704, "c": 5.188, "beta": 93.36}, "sites": [["Cd", "2e", 0, 0.1888, 0.25], ["Ru", "2f", 0.5, 0.6584, 0.25], ["O", "4g", 0.2472, 0.1446, 0.6239], ["O", "4g", 0.3064, 0.3928, 0.061]], "relaxed_in": "r²SCAN", "before_relaxation": {"source": "a calculated one from the Open Quantum Materials Database", "space_group": "P2/c", "cell": {"a": 4.913, "b": 5.825, "c": 5.174, "beta": 93.23}, "sites": [["Cd", "2e", 0, 0.186, 0.25], ["Ru", "2f", 0.5, 0.6596, 0.25], ["O", "4g", 0.2511, 0.1312, 0.6167], ["O", "4g", 0.2969, 0.4049, 0.0488]]}}, "values": {"formation_energy_eV_per_atom": -1.036, "energy_above_hull_meV_per_atom": 77, "cohesive_energy_eV_per_atom": 4.16, "band_gap_eV": 0.09, "gap_is_direct": false, "least_direct_gap_eV": 0.16, "density_g_per_cm3": 6.24, "volume_Å3_per_atom": 12.3, "magnetic_order": "antiferromagnetic", "kind_of_order_is_decided_in_this_method": true, "net_moment_μB_per_formula_unit": 0.0, "dimensions_of_bonding": 3, "is_polar": false, "nearest_neighbours_Å": {"Ru–O": 1.79, "Cd–O": 2.2}, "neighbours": {"Cd": "6 O (2 at 2.20, 2 at 2.25 and 2 at 2.38 Å) [CdO₆ octahedron, angles 74 to 116°]", "Ru": "6 O (2 at 1.79, 2 at 1.95 and 2 at 2.02 Å) [RuO₆ octahedron, uneven bonds, angles 75 to 102°]", "O1": "1 Ru at 1.79 Å and 2 Cd at 2.25 and 2.38 Å", "O2": "2 Ru at 1.95 and 2.02 Å and 1 Cd at 2.20 Å"}, "shortest_distances_of_other_pairs_Å": {"Ru–Ru": 3.16, "Cd–Cd": 3.37, "Cd–Ru": 3.6}, "lowest_mixture_of_other_formulas": [{"formula": "Cd2Ru2O7", "space_group": "Fd-3m", "share_of_atoms": 0.917, "formation_energy_eV_per_atom": -1.211, "structure_is_from": "the Materials Project"}, {"formula": "O2", "space_group": "C2/m", "share_of_atoms": 0.083, "formation_energy_eV_per_atom": -0.028, "structure_is_from": "the Materials Project"}], "energy_above_that_mixture_meV_per_atom": 77}, "notes_on_the_results": {"notes": ["Through its 6 O, Cd shares edges with 2 Cd, and corners with 8 Ru. Through its 6 O, Ru shares edges with 2 Ru, and corners with 8 Cd.", "In its magnetic order, a distortion strains the crystal by up to 0.4% and shifts atoms by up to 0.03 Å, which is averaged out in the structure that is given. Before that averaging, Ru has 6 O at 1.78 to 2.04 Å.", "Without a U, the gap in r²SCAN of a compound with moments on an open d shell can be several times too narrow."]}, "run_times": {"relaxation_and_ground_state": ["The learned potential PET-MAD, first guess at the structure, which DFT may not use (12 atoms): 13 s on 4 vCPUs (AMD EPYC).", "r²SCAN single point, 8 runs (12 atoms): from 13 s (150 k-points, light settings) to 46 s (150 k-points, spin-polarised, light settings) on 4 vCPUs (Intel Xeon), summing to 3.8 min.", "r²SCAN single point, 14 runs (spin-polarised): from 13 s (24 atoms, 72 k-points, light settings) to 52 s (24 atoms, 128 k-points) on 16 vCPUs (Intel Xeon), summing to 5.4 min.", "r²SCAN relaxation, 4 runs (spin-polarised): from 35 s (12 atoms, 280 k-points, 7 steps) to 3.2 min (24 atoms, 140 k-points, 18 steps) on 16 vCPUs (Intel Xeon), summing to 8.2 min.", "r²SCAN single point with band energies, 3 runs (24 atoms, 128 k-points, spin-polarised): from 28 s (bands at 15 k-points) to 89 s (bands at 198 k-points) on 16 vCPUs (Intel Xeon), summing to 2.6 min.", "Together these used 4.6 vCPU-hours."]}}